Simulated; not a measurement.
{"material": "ZrO2 with Be on 9.38% of the cation sites and compensating vacancies on 4.69% of the O sites, stress-free", "wanted": "its permittivity, stiffness and piezoelectric constants", "series": ["ZrO2 with 3 X on cation sites and 3 anion vacancies, in a cell of 32 formula units, stress-free: the element X changes", "Fluorite oxides with 3 Be on cation sites and 3 anion vacancies, in a cell of 32 formula units, stress-free: the host changes", "ZrO2 with n Be on cation sites and n anion vacancies, in a cell of 32 formula units, stress-free: the number n changes"], "method": "Plane-wave PAW DFT in our DFT code, at 0 K, in a neutral periodic cell of 32 formula units, Zr29Be3O61, with a smooth cutoff centred at 570 eV (510 in HSE06). Structures were searched with the learned potential PET-MAD, and relaxed on the forces of r²SCAN+rVV10. The cations are in one fixed quasi-random arrangement. Vacancies and guest anions are on the lowest sites that a search of each stress-free phase found. The search for the tetragonal phase leans against forms in which Hf and Zr lose their eighth bond, so such a form can lie lower. The cell's edges are relaxed and its angles held, but for the monoclinic one. Values in r²SCAN, PBEsol, LDA and HSE06 are each relaxed again in that functional, on its own lattice. Gaps are between the last filled and the first empty level on four k-points that include Γ, after a search for lower electronic states. Optical permittivities and Born charges are by perturbation theory, on k-points that our DFT code refines. The ions' harmonic response, the stiffness and the Berry phases are by finite differences on the k-point (¼, ¼, ¼), and in HSE06 on those four points.", "definitions": "Permittivities are relative and at fixed strain, stiffnesses are at fixed field, and piezoelectric constants are the proper ones. All are those of one domain, with no part from moving walls, hopping defects or a change of phase. Axes 1, 2 and 3 are x, y and z, which lie along or near each cell's a, b and c. In the polar phase a is the long axis, and c points along the polarisation as counted from the fluorite structure. The tetragonal phase has a cell like the fluorite's, and its fourfold axis is that of its largest shift, which is usually a. d33f is along c, with the plane across it clamped. A mean is a third of the trace. The effective polar frequency is that at which one vibration with all the Born charges' strength would give the ions' part of the permittivity. The shifts are means along axis 3, for a field or a strain along it, and linearity is tested only there. Coordinations are Hoppe's effective ones.", "known_errors": ["Mean errors of r²SCAN+rVV10 against measurements at room temperature, with marks that were set beforehand: monoclinic and polar fluorites' static permittivity, 17% on 4 values (mark 25%); bulk yttria-stabilised zirconia's static permittivity, 21% on 4 values (mark 20%) and 44% on 1 change with doping, which misses; doped tetragonal and cubic films' static permittivity, 41% on 6 values (mark 25%), which misses; yttria-stabilised zirconia's optical permittivity, 9% on 1 value (mark 10%).", "For HfO2 and its alloys alone, the sizes were off by these amounts: static permittivity −31 to +145% (8 values).", "For ZrO2 and its alloys alone, the sizes were off by these amounts: static permittivity −11 to +27% (6 values); optical permittivity +9% (1 value).", "Laboratories differ by up to about half on these permittivities. Stiffnesses, piezoelectric constants, strained films and uncompensated vacancies weren't checked against measurements.", "Against denser k-meshes, in one or two doped cells, the semilocal permittivities, stiffnesses and e33 moved by 0.2% at most, and the shears' e by under 2%, but the one k-point splits tetragonal HfO2's two equal principal values by up to 6%.", "In 16 polar cells VASP, along our DFT code's patterns of shifts, differed on average by 2.9% in the ions' part of ε33, 3.7% in e33 and 0.6% in C33.", "In 3 doped hafnias, the standard deviation between two or three quasi-random arrangements was 0 to 2% in the monoclinic phase's mean static permittivity, 1 to 5% in the polar one's, 18 to 39% in the tetragonal one's and 7 to 43% in e33.", "In 5 doped zirconias, the standard deviation between two or three quasi-random arrangements was 0 to 1% in the monoclinic phase's mean static permittivity, 1 to 10% in the polar one's, 2 to 7% in the tetragonal one's and 3 to 32% in e33."], "doubts": ["Some of these results are doubtful; see the notes after them."], "phases": {"polar orthorhombic (Pca2₁)": {"mean_static_permittivity": {"r²SCAN+rVV10": 22.9, "r²SCAN": 23.3, "PBEsol": 23.8, "LDA": 23.0, "HSE06": 22.3}, "static_permittivity_11_22_33": {"r²SCAN+rVV10": [20.8, 22.3, 25.5], "r²SCAN": [21.5, 22.9, 25.6], "PBEsol": [22.0, 23.6, 26.0], "LDA": [20.7, 22.3, 26.0], "HSE06": [20.8, 21.9, 24.3]}, "mean_optical_permittivity": {"r²SCAN+rVV10": 4.78, "r²SCAN": 4.76, "PBEsol": 5.2, "LDA": 5.19, "HSE06": 4.43}, "e33_C_per_m2": {"r²SCAN+rVV10": -0.04, "r²SCAN": 0.01, "PBEsol": -0.05, "LDA": -0.02, "HSE06": 0.0}, "e31_C_per_m2": {"r²SCAN+rVV10": -0.07, "r²SCAN": -0.33, "PBEsol": -0.08, "LDA": 0.52, "HSE06": -0.44}, "e32_C_per_m2": {"r²SCAN+rVV10": -0.44, "r²SCAN": -0.46, "PBEsol": -0.4, "LDA": -0.26, "HSE06": -0.46}, "e15_C_per_m2": {"r²SCAN+rVV10": 0.11, "r²SCAN": 0.05, "PBEsol": 0.09, "LDA": 0.22, "HSE06": 0.01}, "e24_C_per_m2": {"r²SCAN+rVV10": 0.59, "r²SCAN": 0.59, "PBEsol": 0.61, "LDA": 0.64, "HSE06": 0.55}, "d33_pm_per_V": {"r²SCAN+rVV10": 0.3, "r²SCAN": 0.7, "PBEsol": 0.2, "LDA": -0.3, "HSE06": 0.8}, "d31_pm_per_V": {"r²SCAN+rVV10": 0.5, "r²SCAN": -0.6, "PBEsol": 0.3, "LDA": 2.6, "HSE06": -1.1}, "d32_pm_per_V": {"r²SCAN+rVV10": -1.5, "r²SCAN": -1.3, "PBEsol": -1.4, "LDA": -1.6, "HSE06": -1.1}, "d15_pm_per_V": {"r²SCAN+rVV10": 2.0, "r²SCAN": 0.9, "PBEsol": 1.6, "LDA": 3.8, "HSE06": 0.3}, "d24_pm_per_V": {"r²SCAN+rVV10": 9.1, "r²SCAN": 9.3, "PBEsol": 10.2, "LDA": 10.1, "HSE06": 8.4}, "d33f_pm_per_V": {"r²SCAN+rVV10": -0.09, "r²SCAN": 0.04, "PBEsol": -0.15, "LDA": 0.02, "HSE06": 0.01}, "C11_C22_C33_GPa": {"r²SCAN+rVV10": [330, 345, 344], "r²SCAN": [322, 341, 340], "PBEsol": [319, 331, 330], "LDA": [334, 349, 347], "HSE06": [326, 350, 349]}, "C23_C13_C12_GPa": {"r²SCAN+rVV10": [116, 116, 134], "r²SCAN": [114, 110, 128], "PBEsol": [113, 114, 130], "LDA": [121, 123, 140], "HSE06": [115, 109, 128]}, "C44_C55_C66_GPa": {"r²SCAN+rVV10": [65, 65, 83], "r²SCAN": [64, 64, 81], "PBEsol": [61, 63, 79], "LDA": [65, 65, 83], "HSE06": [67, 66, 83]}, "Hill_bulk_and_shear_moduli_GPa": {"r²SCAN+rVV10": [194, 84], "r²SCAN": [189, 83], "PBEsol": [188, 80], "LDA": [199, 83], "HSE06": [192, 85]}, "gap_eV": {"r²SCAN+rVV10": 4.17, "r²SCAN": 4.2, "PBEsol": 3.69, "LDA": 3.69, "HSE06": 5.34}, "lattice_constants_A": {"r²SCAN+rVV10": [5.247, 5.068, 5.083], "r²SCAN": [5.261, 5.08, 5.097], "PBEsol": [5.235, 5.058, 5.073], "LDA": [5.191, 5.022, 5.033], "HSE06": [5.244, 5.067, 5.082]}, "what_explains_them_in_r²SCAN+rVV10": {"volume_per_cation_site_A3": 33.79, "density_g_per_cm3": 5.603, "by_element": {"Be": {"coordination": 3.3, "bond_A": 1.602, "bader_charge_e": 1.76, "mean_born_charge_e": 2.0, "shift_against_O_pm_per_MV_per_cm": 0.04, "shift_against_O_pm_per_percent_of_strain": -0.2}, "Zr": {"coordination": 6.4, "bond_A": 2.132, "bader_charge_e": 2.68, "mean_born_charge_e": 5.25, "shift_against_O_pm_per_MV_per_cm": 0.94, "shift_against_O_pm_per_percent_of_strain": -0.24}, "O": {"coordination": 3.0, "bond_A": 2.06, "bader_charge_e": -1.36, "mean_born_charge_e": -2.59}}, "largest_shear_stress_that_the_held_shape_leaves_GPa": 1.2, "anions'_mean_polar_shift_A": 0.184, "vacancies'_and_guest_anions'_sites": [{"what": "anion vacancy", "bonded_sites": ["Be", "Zr", "Zr"], "nearest_dopant_A": 2.1, "nearest_vacancy_A": 3.0}, {"what": "anion vacancy", "bonded_sites": ["Zr", "Zr", "Zr"], "nearest_dopant_A": 4.4, "nearest_vacancy_A": 7.0}, {"what": "anion vacancy", "bonded_sites": ["Zr", "Zr", "Zr"], "nearest_dopant_A": 3.6, "nearest_vacancy_A": 3.0}], "effective_polar_frequency_per_cm": 312, "ions'_part_of_the_permittivity_33": {"linear": 20.8, "between fields of ±1 MV/cm": 20.9}, "with_the_ions_clamped": {"e33_C_per_m2": 0.43, "C33_GPa": 413}, "ions'_part_of_e33_C_per_m2": {"linear": -0.47, "between strains of ±0.5%": -0.47}}}, "tetragonal (P4₂/nmc)": {"mean_static_permittivity": {"r²SCAN+rVV10": 25.7, "PBEsol": 27.1, "LDA": 25.4}, "static_permittivity's_principal_values": {"r²SCAN+rVV10": [24.4, 25.8, 27.0], "PBEsol": [26.0, 27.0, 28.2], "LDA": [24.4, 25.1, 26.8]}, "mean_optical_permittivity": {"r²SCAN+rVV10": 4.8, "PBEsol": 5.22, "LDA": 5.21}, "Hill_bulk_and_shear_moduli_GPa": {"r²SCAN+rVV10": [192, 76]}, "gap_eV": {"r²SCAN+rVV10": 4.4, "PBEsol": 3.9, "LDA": 3.9}, "lattice_constants_A": {"r²SCAN+rVV10": [5.132, 5.111, 5.084], "PBEsol": [5.118, 5.1, 5.075], "LDA": [5.076, 5.058, 5.032]}, "share_of_Hf_and_Zr_with_eight_bonds_of_those_that_vacancies_allow": {"r²SCAN+rVV10": 0.5, "PBEsol": 0.5, "LDA": 0.5}, "no_value": {"r²SCAN": "It distorted past our own limits for counting it as that phase. It ended 0.42 Å rms from the pure tetragonal phase, with 6 atoms over 0.7 Å from its sites, and 19% of the way to the polar phase.", "HSE06": "It distorted past our own limits for counting it as that phase. It ended 0.42 Å rms from the pure tetragonal phase, with 6 atoms over 0.7 Å from its sites, and 19% of the way to the polar phase."}, "what_explains_them_in_r²SCAN+rVV10": {"volume_per_cation_site_A3": 33.34, "density_g_per_cm3": 5.679, "by_element": {"Be": {"coordination": 3.5, "bond_A": 1.604, "bader_charge_e": 1.76, "mean_born_charge_e": 2.02, "shift_against_O_pm_per_MV_per_cm": 0.57}, "Zr": {"coordination": 6.5, "bond_A": 2.139, "bader_charge_e": 2.69, "mean_born_charge_e": 5.28, "shift_against_O_pm_per_MV_per_cm": 0.88}, "O": {"coordination": 3.1, "bond_A": 2.068, "bader_charge_e": -1.36, "mean_born_charge_e": -2.61}}, "largest_shear_stress_that_the_held_shape_leaves_GPa": 1.5, "anions'_mean_tetragonal_shift_along_a_b_c_A": [0.2, 0.13, 0.09], "vacancies'_and_guest_anions'_sites": [{"what": "anion vacancy", "bonded_sites": ["Be", "Zr", "Zr", "Zr"], "nearest_dopant_A": 2.1, "nearest_vacancy_A": 3.3}, {"what": "anion vacancy", "bonded_sites": ["Be", "Zr", "Zr", "Zr"], "nearest_dopant_A": 2.1, "nearest_vacancy_A": 6.3}, {"what": "anion vacancy", "bonded_sites": ["Be", "Zr", "Zr", "Zr"], "nearest_dopant_A": 2.1, "nearest_vacancy_A": 3.3}], "effective_polar_frequency_per_cm": 292, "ions'_part_of_the_permittivity_33": {"linear": 21.7, "between fields of ±1 MV/cm": 21.7}}}, "monoclinic (P2₁/c)": {"mean_static_permittivity": {"r²SCAN+rVV10": 18.1, "r²SCAN": 18.6, "PBEsol": 19.0, "LDA": 17.8, "HSE06": 17.9}, "static_permittivity's_principal_values": {"r²SCAN+rVV10": [15.9, 18.9, 19.6], "r²SCAN": [16.4, 19.3, 20.0], "PBEsol": [16.7, 19.8, 20.5], "LDA": [15.6, 18.5, 19.3], "HSE06": [16.0, 18.6, 19.2]}, "mean_optical_permittivity": {"r²SCAN+rVV10": 4.61, "r²SCAN": 4.58, "PBEsol": 5.0, "LDA": 4.99, "HSE06": 4.27}, "Hill_bulk_and_shear_moduli_GPa": {"r²SCAN+rVV10": [171, 80]}, "gap_eV": {"r²SCAN+rVV10": 3.89, "r²SCAN": 3.97, "PBEsol": 3.52, "LDA": 3.45, "HSE06": 5.12}, "lattice_constants_A": {"r²SCAN+rVV10": [5.313, 5.137, 5.187], "r²SCAN": [5.335, 5.157, 5.192], "PBEsol": [5.305, 5.132, 5.178], "LDA": [5.256, 5.09, 5.143], "HSE06": [5.322, 5.151, 5.172]}, "what_explains_them_in_r²SCAN+rVV10": {"angles_deg": [90.0, 90.0, 99.0], "volume_per_cation_site_A3": 34.96, "density_g_per_cm3": 5.416, "by_element": {"Be": {"coordination": 3.0, "bond_A": 1.553, "bader_charge_e": 1.76, "mean_born_charge_e": 2.03, "shift_against_O_pm_per_MV_per_cm": 0.3}, "Zr": {"coordination": 6.5, "bond_A": 2.132, "bader_charge_e": 2.68, "mean_born_charge_e": 5.19, "shift_against_O_pm_per_MV_per_cm": 0.56}, "O": {"coordination": 3.0, "bond_A": 2.05, "bader_charge_e": -1.36, "mean_born_charge_e": -2.57}}, "largest_shear_stress_that_the_held_shape_leaves_GPa": 0.2, "vacancies'_and_guest_anions'_sites": [{"what": "anion vacancy", "bonded_sites": ["Be", "Zr", "Zr"], "nearest_dopant_A": 2.0, "nearest_vacancy_A": 2.8}, {"what": "anion vacancy", "bonded_sites": ["Be", "Be", "Zr", "Zr"], "nearest_dopant_A": 2.2, "nearest_vacancy_A": 5.4}, {"what": "anion vacancy", "bonded_sites": ["Be", "Zr", "Zr"], "nearest_dopant_A": 2.1, "nearest_vacancy_A": 2.8}], "effective_polar_frequency_per_cm": 356, "ions'_part_of_the_permittivity_33": {"linear": 14.1, "between fields of ±1 MV/cm": 14.1}}}}, "changes": {"from": "ZrO2, stress-free", "the polar phase's mean static permittivity": {"r²SCAN+rVV10": -2.1, "r²SCAN": -2.5, "PBEsol": -2.6, "LDA": -1.5, "HSE06": -2.5, "methods_agree_on_the_sign": "yes"}, "the polar phase's e33, in C/m²": {"r²SCAN+rVV10": 1.62, "r²SCAN": 1.49, "PBEsol": 1.51, "LDA": 1.76, "HSE06": 1.41, "methods_agree_on_the_sign": "yes"}, "the polar phase's d33 with its plane clamped, in pm/V": {"r²SCAN+rVV10": 4.34, "r²SCAN": 3.94, "PBEsol": 4.14, "LDA": 4.78, "HSE06": 3.57, "methods_agree_on_the_sign": "yes"}, "the tetragonal phase's mean static permittivity": {"r²SCAN+rVV10": -23.0, "PBEsol": -24.4, "LDA": -14.8, "methods_agree_on_the_sign": "yes"}, "the monoclinic phase's mean static permittivity": {"r²SCAN+rVV10": -1.7, "r²SCAN": -1.5, "PBEsol": -1.6, "LDA": -1.7, "HSE06": -1.3, "methods_agree_on_the_sign": "yes"}}, "r²SCAN+rVV10_structure_of_the_polar_phase": {"cell_A": [[10.495, 0.0, 0.0], [0.0, 10.136, 0.0], [0.0, 0.0, 10.166]], "fractional_positions": {"Be": "0.9583 0.0850 0.9876; 0.6873 0.5434 0.6676; 0.4592 0.5803 0.4954", "Zr": "0.9813 0.9905 0.5045; 0.0240 0.7730 0.7677; 0.0159 0.7566 0.2637; 0.9887 0.4630 0.9979; 0.9916 0.4872 0.5110; 0.0162 0.2443 0.7501; 0.0155 0.2481 0.2569; 0.7718 0.9799 0.7612; 0.7823 0.9658 0.2221; 0.7377 0.7331 0.9939; 0.7405 0.7528 0.4978; 0.7684 0.4746 0.2607; 0.7301 0.2610 0.0025; 0.7476 0.2703 0.5323; 0.5003 0.9904 0.0017; 0.4920 0.9852 0.5025; 0.5178 0.7473 0.7554; 0.5197 0.7480 0.2494; 0.4772 0.4830 0.0038; 0.5199 0.2580 0.7476; 0.5046 0.2592 0.2561; 0.2765 0.9890 0.7557; 0.2705 0.9760 0.2475; 0.2564 0.7488 0.9925; 0.2353 0.7572 0.5106; 0.2698 0.4709 0.7356; 0.2676 0.4846 0.2688; 0.2343 0.2476 0.0001; 0.2416 0.2460 0.4999", "O": "0.8604 0.8191 0.8645; 0.8904 0.8517 0.6235; 0.8734 0.8512 0.3761; 0.8823 0.8252 0.1302; 0.8162 0.5874 0.5770; 0.9351 0.5856 0.3256; 0.8352 0.5745 0.0630; 0.8844 0.3326 0.8913; 0.9027 0.3542 0.6310; 0.8766 0.3550 0.3906; 0.8760 0.3415 0.1401; 0.9444 0.0706 0.8335; 0.8264 0.0933 0.5942; 0.9067 0.0949 0.3304; 0.8297 0.0824 0.0634; 0.6224 0.8793 0.8729; 0.6388 0.8804 0.6244; 0.6237 0.8927 0.3676; 0.6423 0.8758 0.1153; 0.6670 0.6278 0.8090; 0.5751 0.6358 0.5749; 0.6871 0.6505 0.3189; 0.5655 0.6498 0.0685; 0.5979 0.3681 0.8955; 0.6500 0.3911 0.6496; 0.6457 0.3329 0.3675; 0.6257 0.3982 0.1331; 0.6842 0.1428 0.8373; 0.5798 0.1507 0.5731; 0.5915 0.1399 0.1098; 0.3838 0.8583 0.8796; 0.3886 0.8467 0.6275; 0.3683 0.8453 0.3767; 0.4004 0.8575 0.1246; 0.3846 0.6106 0.8459; 0.3323 0.5906 0.5752; 0.4382 0.5873 0.3422; 0.3138 0.5916 0.1016; 0.3615 0.3579 0.8781; 0.3741 0.3357 0.6349; 0.3632 0.3424 0.3735; 0.3792 0.3503 0.1265; 0.4394 0.0914 0.8294; 0.3240 0.0772 0.5703; 0.4399 0.0830 0.3268; 0.3248 0.0856 0.0743; 0.1496 0.8776 0.8719; 0.1337 0.8907 0.6291; 0.1171 0.8901 0.3812; 0.1564 0.8349 0.1411; 0.0840 0.6375 0.9229; 0.0888 0.6373 0.6280; 0.1717 0.6420 0.3526; 0.1192 0.3859 0.8638; 0.1386 0.3807 0.6171; 0.1176 0.3812 0.3763; 0.1296 0.3952 0.1262; 0.1906 0.1543 0.8198; 0.0739 0.1488 0.5700; 0.1792 0.1423 0.3150; 0.0645 0.1577 0.0650"}}, "notes_on_the_results": {"doubts": ["In LDA the polar cell lies 25% of the way from the pure phase to another polar variant, so its piezoelectric constants can be far from an undistorted one's.", "Of two searches for the stress-free polar phase, before any neutral vacancy was added, the less distorted cell was kept, which lay 24% of the way to another phase or variant. The other, at 27%, was 17 meV per formula unit lower in r²SCAN+rVV10.", "In every method the tetragonal cell has distorted with the cell's own period, and only 50% of the Hf and Zr that could have eight bonds keep them. That can halve its permittivity."]}, "run_times": ["one phase's search with PET-MAD, and its r²SCAN+rVV10 relaxations in our DFT code, 6 runs (93 atoms): 673 to 5,656 s each on 8 vCPUs (AMD EPYC).", "r²SCAN+rVV10 relaxations and responses to fields and strains, for 3 phases, in our DFT code (93 atoms): 2,489 s on 16 vCPUs (AMD EPYC).", "the phases relaxed again in r²SCAN, in our DFT code, with steps from PET-MAD (93 atoms): 132 s on 8 vCPUs (AMD EPYC).", "r²SCAN relaxations and responses to fields and strains, for 2 phases, in our DFT code (93 atoms): 883 s on 16 vCPUs (AMD EPYC).", "the phases relaxed again in PBEsol, in our DFT code, with steps from PET-MAD (93 atoms): 104 s on 8 vCPUs (AMD EPYC).", "PBEsol relaxations and responses to fields and strains, for 3 phases, in our DFT code (93 atoms): 1,232 s on 16 vCPUs (Intel Xeon).", "the phases relaxed again in LDA, in our DFT code, with steps from PET-MAD (93 atoms): 104 s on 8 vCPUs (AMD EPYC).", "LDA relaxations and responses to fields and strains, for 3 phases, in our DFT code (93 atoms): 923 s on 16 vCPUs (AMD EPYC).", "HSE06 relaxations and responses to fields and strains, for 3 phases, in our DFT code (93 atoms): 371 s on one H100."]}